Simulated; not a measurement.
{"formula": "RbIn5S8", "space_group": "C2/m", "property": "point defect", "of": {"defect": "interstitial In"}, "method": {"name": "HSE06 supercell at one k-point, with the atoms held where r²SCAN left them after a search in PBEsol, and corrected for its size", "program": "VASP 6.6.1, with our DFT code for the band gap and the permittivities, and pydefect 0.10.1 for the correction"}, "notes": ["Charges from +3 to +1 were calculated, in a supercell of 56 atoms whose images lie 11.2 Å apart. There, at one mean-value k-point, away from Γ, VASP relaxed eight defect structures with PBEsol, and then, with r²SCAN, the best at each charge that the defect held. A relaxation stops, often at its first step in the second functional, once it is predicted to gain under 4 meV more in the first or 8 meV in the second, and that gain is counted. One that runs out of steps may have up to 50 meV left. The size correction (after Kumagai and Oba) uses a static permittivity of 16 to 29 by axis.", "Only its likeliest places were calculated, so a lower one may have been missed. Only the nearest neighbours are listed, so longer bonds may be left out.", "The remaining notes are on the crystal's structure and ground state.", "The gap in r²SCAN is typically 20 to 30% too narrow, by our tests."], "caution": "Some of these results are doubtful; see the notes after them.", "structure": {"cell": {"a": 19.122, "b": 3.883, "c": 9.346, "beta": 103.11}, "sites": [["Rb", "2a", 0, 0, 0], ["In", "2d", 0, 0.5, 0.5], ["In", "4i", 0.1484, 0, 0.4224], ["In", "4i", 0.2111, 0, 0.8389], ["S", "4i", 0.0837, 0, 0.6313], ["S", "4i", 0.2634, 0, 0.3469], ["S", "4i", 0.3345, 0, 0.0209], ["S", "4i", 0.4264, 0, 0.705]], "relaxed_in": "r²SCAN", "starting_structure": "a calculated one from the Materials Project"}, "values": {"host_band_gap_eV": 2.33, "stable_charges": null, "transition_levels": [{"charges": "+3/+1", "above_valence_band_eV": 1.69, "below_conduction_band_eV": 0.64}, {"charges": "+1/0", "above_valence_band_eV": null, "below_conduction_band_eV": null}]}, "ground_state": {"method": "r²SCAN", "program": "our DFT code", "energy_above_hull_meV_per_atom": 0, "magnetic_order": "none"}, "notes_on_the_results": {"notes": ["VASP then ran HSE06 on three of the defect's structures and on the perfect cell, with the atoms held. Those are the states that were stable in r²SCAN or might become so, and the hybrid hasn't tested any other charge. The valence-band top is the perfect cell's highest level, moved by r²SCAN's step from its k-point to the true top, and the gap of 2.3 eV is HSE06's by our DFT code.", "The study in r²SCAN has these doubts. No charge more negative than +1 was calculated. The defect may rearrange again to take more carriers, so which of those are stable isn't known. The hybrid ran only on its structures, so a level beside a charge of 0 isn't settled here either.", "As the Fermi level rises through the gap, the defect's charge seems to go from +3 to +1, then 0. (+3/+1) lies 1.69 eV above the valence-band top and 0.64 eV below the conduction-band bottom. It takes more than one electron at once, but there the charge +2 lies 0.04 eV higher, so near that a negative U isn't shown. (+1/0) is shallow: no supercell had that charge, and a hydrogen-like model with a calculated band mass of 0.21 free-electron masses binds it by under 0.01 eV. No negative state was found to be stable in the gap.", "Counting from the valence-band top, the study from r²SCAN's energies, in the same gap, has (+3/+1) at 1.67 eV; (+1/0) shallow, under 0.01 eV from the conduction-band bottom by a hydrogen-like model. Not all of that study's levels are settled.", "At a charge of +3, it has 5 S at 2.50 to 2.67 Å, and one Rb atom has moved 0.8 Å away from it. At a charge of +1, it has 5 S at 2.70 to 2.93 Å, 1 In at 3.20 Å and 1 Rb at 3.27 Å, and one Rb atom has moved 0.9 Å away from it.", "No run was made at a charge of 0, so a deeper state there isn't ruled out. No run was made at a negative charge, since the search stops where PBEsol shows no level of the defect's own for more electrons, so such a state isn't ruled out."], "on_the_method": {"known_error": "This sort of defect wasn't checked systematically, but donors' levels deeper than 0.1 eV were 0.3 eV from measured ones on average, and anion vacancies' 0.5 eV."}}, "run_times": {"this_property": ["Our DFT code, r²SCAN single point (14 atoms, 24 k-points): 11 s on 4 vCPUs (Intel Xeon).", "Our DFT code, HSE06 single point with band energies (14 atoms, 36 k-points, bands at 3 k-points): 2.3 min on 16 vCPUs (Intel Xeon).", "Our DFT code, r²SCAN single point with band energies (14 atoms, 60 k-points, bands at 4 k-points): 16 s on 4 vCPUs (Intel Xeon).", "Our DFT code, r²SCAN DFPT Γ-point phonons, permittivity and Born charges with their ground state (14 atoms, 60 k-points, further k-points of its own for the field's response): 54 s on 16 vCPUs (AMD EPYC).", "Our DFT code, r²SCAN DFPT Γ-point phonons with their ground state (14 atoms, 192 k-points): 65 s on 16 vCPUs (AMD EPYC).", "pydefect, finite-size charge corrections, 14 runs: 2 to 3 s each on 4 vCPUs, summing to 29 s.", "Its runs, timed or not, include those on the perfect crystal, and the semilocal search for the defect's structures."]}}